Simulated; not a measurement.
{"fragment": "PF2", "formula": "PF2", "face": "NiAl(100)", "about": "Part of a network of reactions for the thermal atomic layer deposition of NiAl on itself. The slab was cut from the crystal at rev-vdW-DF2's lattice (a = 2.881 Å), and is 8.6 Å thick, with its lowest 57% of atoms held and Al outermost. In rev-vdW-DF2 its surface energy is 26% above that of the lowest face that was tried, (110), at chemical potentials midway between those of the film's equilibria with its two neighbouring solids. In rev-vdW-DF2's tests of this slab with Cl, CO and an adatom, a finer k-mesh than the energies' moved an energy of adsorption by up to 0.02 eV (1.4%), a wider cell (where the site was the same) by 0.007 eV (0.4%), and more held layers by 0.03 eV (1.9%), where the percentages are of those energies' mean size.", "method": "Plane-wave PAW DFT. rev-vdW-DF2 made the structures and vibrations, from starts that learned potentials proposed, and r²SCAN+rVV10, optB88-vdW and RPBE are single points on those structures. optB88-vdW is close kin to rev-vdW-DF2, so their agreement shows little, and RPBE has no dispersion, so it binds large fragments too weakly. A star marks what is adsorbed. Each fragment is alone in its cell on a clean face, where a film that grows is crowded and rough. Energies are electronic, with no zero-point energy unless they say so. The slab is Al48Ni36, with its lowest 48 atoms held, in a cell of 1.00 nm² by 25 Å, with a dipole correction. Its k-mesh is 2×2 shifted for structures and 3×3 shifted for energies, which are extrapolated from a Gaussian smearing of 0.2 eV. Each energy had a search for lower electronic states. rev-vdW-DF2's also tested for a magnet, and the other methods have spin only where it found one. Free molecules and solids were relaxed in rev-vdW-DF2 too, in cells and meshes of their own, and each method has one cutoff for them and the slab. Atoms count as bonded within 1.22 times the sum of their covalent radii plus 0.1 Å, and hollows of different stacking aren't told apart. Wavenumbers are with the slab held still, so by the reduced mass the stretch of a bond to one of its atoms is too low, by up to about half where that atom is much the lighter.", "search": "The learned potential PET-MAD relaxed 112 starts, which were made by docking it at random sites. It then tried 64 changes to the lowest. Another learned potential relaxed 144 more starts. DFT relaxed 2 of the proposed structures.", "known_errors": ["Against 9 binding energies of H, O and small molecules on Ru, Rh and Ir, derived from measurements, the mean absolute error was 0.33 eV (29% of the mean size) in rev-vdW-DF2, 0.49 (43%) in r²SCAN+rVV10, 0.33 (29%) in optB88-vdW and 0.29 (25%) in RPBE. In rev-vdW-DF2, all of them were too strong. RPBE's error is mostly that of NH₃ and two alkanes, which it binds too weakly or not at all. In rev-vdW-DF2, 7 differences between them of over 0.2 eV (0.61 on average) were 25% off, and 100% had the right sign. So rev-vdW-DF2 missed our pass mark (0.2 eV and 25%, with differences under 50% off and 85% right in sign). Trends between faces are barely tested. No measured case had a halogen, a precursor or a large ligand, or was on Mo or a compound.", "A random 75 early fragments were searched again, about three times as hard and from another seed. In rev-vdW-DF2 that found a state over 0.1 eV lower (3% of a mean formation energy) in 6 of them, by at most 0.8 eV. The larger ones among them had had about 50 to 65 starts on PET-MAD, where later ones have 112."], "first_starts_that_became_something_else_on_PET-MAD": {"PF* + F*": 44, "2 F* + P*": 42}, "in_rev-vdW-DF2": {"bonded": "F to 1 Al (×2); P to 4 Al", "bonds_to_the_slab_Å": {"F1–Al(s)": [1.77], "P2–Al(s)": [2.6, 2.6, 2.85, 2.85], "F3–Al(s)": [1.77]}, "own_bonds_Å": {"F1–P2": 2.1, "P2–F3": 2.1}, "bader_charge_e": -2.13, "bader_charges_e": {"F1": -0.85, "P2": -0.43, "F3": -0.85}, "work_function_eV": {"clean": 4.22, "with_it": 4.56}, "largest_move_of_a_slab_atom_Å": 0.15, "poses_and_their_eV_above_it_on_the_structures_mesh": [["F to 1 Al (×2); P to 4 Al", 0.0], ["P to 2 Al", 1.28]], "structure_Å": "F1 0.00 0.00 1.75; P2 0.42 -2.06 1.84; F3 0.84 -4.11 1.75; Al(s) -0.02 0.05 -0.02; Al(s) 2.31 -1.67 0.10; Al(s) -1.47 -2.44 0.10; Al(s) 0.85 -4.16 -0.02"}, "run_times": ["a search for a fragment's poses with the learned potential PET-MAD (87 atoms): 1,286 s on 16 vCPUs (Intel Xeon).", "relaxations with a learned potential, and not DFT (87 atoms): 13 s on one shared H100.", "rev-vdW-DF2 relaxation of a slab, 3 runs (84 to 87 atoms): 53 to 102 s each on 16 vCPUs (Intel Xeon).", "rev-vdW-DF2 single point on a slab, with a search for lower electronic states, 3 runs (84 to 87 atoms): 25 to 516 s each on 16 vCPUs (AMD EPYC, Intel Xeon).", "r²SCAN+rVV10 single point on a slab, with a search for lower electronic states, 2 runs (84 to 87 atoms): 113 to 214 s each on 16 vCPUs (AMD EPYC, Intel Xeon).", "optB88-vdW single point on a slab, with a search for lower electronic states, 2 runs (84 to 87 atoms): 37 to 49 s each on 16 vCPUs (AMD EPYC).", "RPBE single point on a slab, with a search for lower electronic states, 2 runs (84 to 87 atoms): 55 to 58 s each on 16 vCPUs (Intel Xeon).", "rev-vdW-DF2 force constants of an adsorbate by finite differences in the DFT code (87 atoms): 407 s on 16 vCPUs (Intel Xeon)."]}